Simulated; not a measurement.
{"formula": "ZrGeF6", "space_group": "Fm-3m", "property": "surface energy and band edges", "of": {"face": "(2 1 0)", "termination": "F, with F at 0.90 Å and ZrGeF2 at 1.80 Å beneath it as cut"}, "method": {"name": "r²SCAN on a slab", "program": "dft"}, "notes": ["The cut isn't flat, but goes round some atoms.", "The cut breaks 7.4 Ge–F (2.24 Å) bonds per nm², for the two new faces together.", "The slab is bare and stoichiometric. A learned potential (PET-OMat) chose its cut and starting positions, from which r²SCAN relaxed it, with its middle held.", "The remaining notes are on the crystal's structure and ground state.", "The gap of a halide in r²SCAN is typically 25 to 35% too narrow, by our tests."], "caution": "Some of these results are doubtful; see the notes after them.", "structure": {"cell": {"a": 8.504}, "sites": [["Zr", "4a", 0, 0, 0], ["Ge", "4b", 0.5, 0.5, 0.5], ["F", "24e", 0.2371, 0, 0]], "relaxed_in": "r²SCAN", "starting_structure": "a calculated one from the Alexandria database", "slab": {"atoms": 72, "thickness_A": 17.1, "surface_cell": {"a": 8.5, "b": 10.42, "gamma": 114.1}}}, "values": {"surface_energy_J_per_m2": null, "ionisation_energy_eV": null, "electron_affinity_eV": null}, "ground_state": {"method": "r²SCAN", "program": "dft", "energy_above_hull_meV_per_atom": 119, "magnetic_order": "none"}, "notes_on_the_results": {"notes": ["More than 3.5 Å below the face, neighbouring atoms move 0.6 Å against each other as the slab relaxes, so it may no longer be a piece of this crystal. So its figures are unreliable, and none is given as a value.", "The remaining notes are on the crystal's structure and ground state.", "Another structure of this formula, one built by analogy with a form of ZrSnF₆, in space group P2/c, lies 106 meV per atom below the crystal."], "on_the_method": {"known_error": "None applies, since it gives no value."}}, "run_times": {"this_property": ["The learned potential PET-OMat, first guess at the structure, which DFT may not use (8 atoms): 9 s on 4 vCPUs (AMD EPYC).", "The learned potential PET-OMat, screening and relaxations of candidate slabs, 3 runs (at most 128 atoms): from 74 s (1 face) to 4.6 min (7 faces) on 16 vCPUs, summing to 7.6 min.", "r²SCAN relaxation in a fixed cell, 5 runs (cell with vacuum): from 13 s (24 atoms, 9 k-points, 5 steps) to 52 s (48 atoms, 6 k-points, 8 steps) on 16 vCPUs, summing to 2.4 min.", "r²SCAN single point, 5 runs: from 13 s (8 atoms, 96 k-points) to 76 s (40 atoms, 16 k-points, cell with vacuum) on 4 vCPUs (Intel Xeon), summing to 2.6 min.", "r²SCAN single point, 3 runs (cell with vacuum): from 22 s (48 atoms, 9 k-points) to 34 s (72 atoms, 9 k-points) on 16 vCPUs (Intel Xeon), summing to 82 s.", "r²SCAN single point with band energies, 2 runs (cell with vacuum): 24 s (40 atoms, 16 k-points, bands at 10 k-points) and 3.1 min (72 atoms, 9 k-points, bands at 15 k-points) on 16 vCPUs (Intel Xeon).", "r²SCAN single point with band energies, 2 runs (8 atoms, bands at 1 k-point): 5 s (3×3×3 k-mesh) and 8 s (4×4×4 k-mesh) on 4 vCPUs (Intel Xeon).", "HSE06 single point with band energies (8 atoms, 3×3×3 k-mesh, bands at 1 k-point): 8 s on 16 vCPUs (Intel Xeon).", "Together these used 4.2 vCPU-hours.", "These runs were for 3 cuts of its faces together."]}}